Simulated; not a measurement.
{"series": "The residual resistivity of amorphous W–Si–C with W:Si about 2:3", "what_changes": "the share of C", "about": "These values are gathered from the members' own records, and the series may have further members that aren't given here. A pair of members is compared in the methods that have both. The methods disagree on it if two put it in opposite orders, each by more than any stated margin, and it's otherwise too close to tell if one is within that margin. Signs are counted likewise. A percentage is null where the mean size is within the margin. Agreement between methods doesn't show that they're right.", "quantities": [{"quantity": "the residual resistivity, in µΩ·cm", "methods_and_checks": ["The Kubo–Greenwood formula on plane-wave DFT in VASP, with our own extrapolation from an added scattering rate η to none, in three glasses of about 140 atoms that a learned potential quenched, with their atoms at rest after relaxations by a learned potential and then PBEsol. The cells' scatter leaves a value unsure by several per cent or more, in all the methods alike, so close members' order is unsure. We haven't tested the size of the glass's cell, or the speed of its quench. This method missed its lab check on glasses. r²SCAN (or PBEsol, for one with moments) was off by a factor of 1.5 on average, where our limit for passing is 1.35, against the measured resistivities of 14 amorphous alloys of transition metals with Si, Al or N. It was too low for 12 of them, and sevenfold too low for the richest in Si. It also put two of Ti with Si in the wrong order, among three pairs that differ only in composition. All were of two elements, only one had N, and none had Cu, Ru, Rh, Ir, B, C, O or two transition metals."], "members": [{"member": "10.0 at.% C", "note": "In our lab check, glasses with 65% of Si or more came out too low, by up to sevenfold.", "r²SCAN": 257.0, "PBEsol": 241.0, "LDA": 240.0}, {"member": "25.0 at.% C", "note": "In our lab check, glasses with 65% of Si or more came out too low, by up to sevenfold. Up to 10 of a cell's light atoms ended within 1.6 Å of another, and so are bonded to each other.", "r²SCAN": 298.0, "PBEsol": 275.0, "LDA": 275.0}], "agreement": {"margin": 10.0, "all methods": {"on_each_member's_sign": {"agree": 2, "disagree": 0}, "on_each_pair's_order": {"agree": 1, "disagree": 0}}, "PBEsol against r²SCAN": {"on_each_member's_sign": {"agree": 2, "disagree": 0}, "on_each_pair's_order": {"agree": 1, "disagree": 0}, "mean_difference": -19.5, "mean_absolute_difference_as_percent_of_the_mean_size": 7.0, "mean_absolute_difference_in_changes_between_members_as_percent_of_their_mean_size": 17.1}, "LDA against r²SCAN": {"on_each_member's_sign": {"agree": 2, "disagree": 0}, "on_each_pair's_order": {"agree": 1, "disagree": 0}, "mean_difference": -20.0, "mean_absolute_difference_as_percent_of_the_mean_size": 7.2, "mean_absolute_difference_in_changes_between_members_as_percent_of_their_mean_size": 14.6}}}]}